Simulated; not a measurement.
{"material": "amorphous Ti₀.₆Hf₀.₄O₂ on 4H-SiC", "family": "amorphous insulators on GaN and silicon carbide", "design": {"channel": "4H-SiC", "host": "Ti", "guest": "Hf", "share": 0.4, "nitrogen": 0}, "what": "one periodic stack of amorphous Ti₀.₆Hf₀.₄O₂ and 4H-SiC(0001), with two interfaces", "formula": "Hf13Ti19C120H24O76Si120", "method": "Quenched from the melt with the learned potential PET-MAD, and partly relaxed in r²SCAN with the channel's inner planes held. The barriers use this stack's line-up, HSE06 edges for the channel, and dielectric-dependent PBE0 edges for the vibrating glass. The channel is two mirrored halves, whose backs are capped with hydrogen and face each other across a gap.", "check_against_measurements": {"summary": "Barriers for holes were compared with 18 photoemission values from three groups, mostly of simple oxides on GaN. A change of insulator within one group's values was 0.63 eV off, against 1.03 eV for predicting no change, but among the metal oxides alone it was hardly better than predicting no change. Barriers for electrons failed the same check (1.6 eV off, no better than no change), and oxynitrides, the interface's own dipole and the other properties are unchecked.", "properties": {"barrier for holes": {"bar": "missed, with an error in a change of 0.63 eV, where 0.5 was allowed and predicting no change gives 1.03", "least_change_taken_as_resolved": "0.65 eV"}}, "failed": {"barrier for electrons": "an error in a change of 1.63 eV, against a bar of 0.50 and 1.60 for predicting no change"}}, "known_limit": "Against 12 measured cases on GaN and SiC, ten of this method's conduction edges were within about 0.8 eV, as often high as low. MgO's was about 3 eV too low, and that of an oxide of Al and Ti 1.5 eV too high. So a change in the barrier for electrons between insulators was no better than predicting none.", "caveats": ["By our own rule, a cell is partly crystallised if its cations' strongest Bragg peak is over half a perfect crystal's. Glassy ones have 0.15 to 0.4 of it, and some lie between.", "The hybrid's gaps of these glasses can miss those of real films by about 2 eV either way. Silica's is 9.9 eV against a measured 8.9 (Afanas'ev and Stesmans, 2000), and MgO's barriers on GaN are 2.3 eV for holes and 0.1 for electrons, against a measured 1.2 and 2.8 (Supardan and colleagues, 2019)."], "quench_ps": 13.8, "partly_crystallised": false, "strongest_bragg_peak_of_the_cations": 0.401, "barriers_ev": {"electrons": 0.041, "holes": 1.736}, "r2scan_gap_at_one_k_point_ev": 1.884, "largest_force_left_ev_angstrom": 0.491, "structure_from_learned_potential": {"lattice_angstrom": [[9.228, 5.328, 0.0], [-9.228, 5.328, 0.0], [0.0, 0.0, 43.596]], "sites_fractional": [["Si", 0.999, 0.4991, 0.6276], ["Si", 0.1611, 0.8281, 0.6315], ["Si", 0.9992, 0.9999, 0.6298], ["Si", 0.1603, 0.3335, 0.6293], ["Si", 0.334, 0.6736, 0.6304], ["Si", 0.3268, 0.1641, 0.6269], ["Si", 0.5002, 0.5024, 0.6289], ["Si", 0.6687, 0.8337, 0.6288], ["Si", 0.4953, 0.9998, 0.6299], ["Si", 0.6578, 0.3301, 0.6291], ["Si", 0.8301, 0.6656, 0.6264], ["Si", 0.8301, 0.1713, 0.6286], ["C", 0.1659, 0.6676, 0.6147], ["C", 0.3273, 0.9955, 0.615], ["C", 0.1625, 0.1683, 0.6141], ["C", 0.3306, 0.5022, 0.6167], ["C", 0.5011, 0.836, 0.6153], ["C", 0.4947, 0.3332, 0.6139], ["C", 0.6648, 0.6667, 0.613], ["C", 0.8335, 0.003, 0.6154], ["C", 0.6606, 0.1653, 0.6147], ["C", 0.8292, 0.4963, 0.6145], ["C", 0.9996, 0.8334, 0.6149], ["C", 0.9984, 0.3341, 0.6134], ["Si", 0.1669, 0.6674, 0.5712], ["Si", 0.3319, 0.9983, 0.5712], ["Si", 0.1656, 0.1671, 0.5708], ["Si", 0.3326, 0.5005, 0.5717], ["Si", 0.5002, 0.834, 0.5714], ["Si", 0.4993, 0.3335, 0.5708], ["Si", 0.6661, 0.6666, 0.5704], ["Si", 0.8335, 0.0006, 0.5714], ["Si", 0.6652, 0.1661, 0.5711], ["Si", 0.8323, 0.4988, 0.5709], ["Si", 0.0008, 0.8338, 0.5712], ["Si", 0.0, 0.3334, 0.5705], ["C", 0.1667, 0.5, 0.5565], ["C", 0.3333, 0.8333, 0.5565], ["C", 0.1667, 1.0, 0.5565], ["C", 0.3333, 0.3333, 0.5565], ["C", 0.5, 0.6667, 0.5565], ["C", 0.5, 0.1667, 0.5565], ["C", 0.6667, 0.5, 0.5565], ["C", 0.8333, 0.8333, 0.5565], ["C", 0.6667, 1.0, 0.5565], ["C", 0.8333, 0.3333, 0.5565], ["C", 0.0, 0.6667, 0.5565], ["C", 0.0, 0.1667, 0.5565], ["Si", 0.1667, 0.5, 0.5131], ["Si", 0.3333, 0.8333, 0.5131], ["Si", 0.1667, 1.0, 0.5131], ["Si", 0.3333, 0.3333, 0.5131], ["Si", 0.5, 0.6667, 0.5131], ["Si", 0.5, 0.1667, 0.5131], ["Si", 0.6667, 0.5, 0.5131], ["Si", 0.8333, 0.8333, 0.5131], ["Si", 0.6667, 1.0, 0.5131], ["Si", 0.8333, 0.3333, 0.5131], ["Si", 0.0, 0.6667, 0.5131], ["Si", 0.0, 0.1667, 0.5131], ["C", 0.1667, 0.6667, 0.4986], ["C", 0.3333, 0.0, 0.4986], ["C", 0.1667, 0.1667, 0.4986], ["C", 0.3333, 0.5, 0.4986], ["C", 0.5, 0.8333, 0.4986], ["C", 0.5, 0.3333, 0.4986], ["C", 0.6667, 0.6667, 0.4986], ["C", 0.8333, 0.0, 0.4986], ["C", 0.6667, 0.1667, 0.4986], ["C", 0.8333, 0.5, 0.4986], ["C", 0.0, 0.8333, 0.4986], ["C", 0.0, 0.3333, 0.4986], ["Si", 0.1667, 0.6667, 0.4553], ["Si", 0.3333, 0.0, 0.4553], ["Si", 0.1667, 0.1667, 0.4553], ["Si", 0.3333, 0.5, 0.4553], ["Si", 0.5, 0.8333, 0.4553], ["Si", 0.5, 0.3333, 0.4553], ["Si", 0.6667, 0.6667, 0.4553], ["Si", 0.8333, 0.0, 0.4553], ["Si", 0.6667, 0.1667, 0.4553], ["Si", 0.8333, 0.5, 0.4553], ["Si", 0.0, 0.8333, 0.4553], ["Si", 0.0, 0.3333, 0.4553], ["C", 1.0, 0.5, 0.441], ["C", 0.1667, 0.8333, 0.441], ["C", 0.0, 0.0, 0.441], ["C", 0.1667, 0.3333, 0.441], ["C", 0.3333, 0.6667, 0.441], ["C", 0.3333, 0.1667, 0.441], ["C", 0.5, 0.5, 0.441], ["C", 0.6667, 0.8333, 0.441], ["C", 0.5, 1.0, 0.441], ["C", 0.6667, 0.3333, 0.441], ["C", 0.8333, 0.6667, 0.441], ["C", 0.8333, 0.1667, 0.441], ["Si", 1.0, 0.5, 0.3976], ["Si", 0.1667, 0.8333, 0.3976], ["Si", 0.0, 0.0, 0.3976], ["Si", 0.1667, 0.3333, 0.3976], ["Si", 0.3333, 0.6667, 0.3976], ["Si", 0.3333, 0.1667, 0.3976], ["Si", 0.5, 0.5, 0.3976], ["Si", 0.6667, 0.8333, 0.3976], ["Si", 0.5, 1.0, 0.3976], ["Si", 0.6667, 0.3333, 0.3976], ["Si", 0.8333, 0.6667, 0.3976], ["Si", 0.8333, 0.1667, 0.3976], ["C", 0.1667, 0.6667, 0.3831], ["C", 0.3333, 0.0, 0.3831], ["C", 0.1667, 0.1667, 0.3831], ["C", 0.3333, 0.5, 0.3831], ["C", 0.5, 0.8333, 0.3831], ["C", 0.5, 0.3333, 0.3831], ["C", 0.6667, 0.6667, 0.3831], ["C", 0.8333, 0.0, 0.3831], ["C", 0.6667, 0.1667, 0.3831], ["C", 0.8333, 0.5, 0.3831], ["C", 0.0, 0.8333, 0.3831], ["C", 0.0, 0.3333, 0.3831], ["H", 0.1667, 0.6667, 0.3586], ["H", 0.3333, 0.0, 0.3586], ["H", 0.1667, 0.1667, 0.3586], ["H", 0.3333, 0.5, 0.3586], ["H", 0.5, 0.8333, 0.3586], ["H", 0.5, 0.3333, 0.3586], ["H", 0.6667, 0.6667, 0.3586], ["H", 0.8333, 0.0, 0.3586], ["H", 0.6667, 0.1667, 0.3586], ["H", 0.8333, 0.5, 0.3586], ["H", 0.0, 0.8333, 0.3586], ["H", 0.0, 0.3333, 0.3586], ["Si", 0.0021, 0.5089, 0.0009], ["Si", 0.1663, 0.8401, 0.9999], ["Si", 0.001, 0.0053, 0.9996], ["Si", 0.1682, 0.3392, 0.9996], ["Si", 0.3363, 0.6727, 0.0008], ["Si", 0.3348, 0.1722, 0.999], ["Si", 0.4992, 0.5037, 0.9983], ["Si", 0.6699, 0.8393, 0.0011], ["Si", 0.5027, 0.0086, 0.9985], ["Si", 0.6678, 0.3337, 0.9986], ["Si", 0.8338, 0.6699, 0.0001], ["Si", 0.8344, 0.1698, 0.0002], ["C", 0.1694, 0.6742, 0.0146], ["C", 0.3339, 0.0052, 0.0136], ["C", 0.1685, 0.1723, 0.0138], ["C", 0.3342, 0.5036, 0.0143], ["C", 0.5016, 0.8401, 0.0141], ["C", 0.5015, 0.3376, 0.013], ["C", 0.6661, 0.6681, 0.0139], ["C", 0.8363, 0.0047, 0.015], ["C", 0.6687, 0.1702, 0.0146], ["C", 0.8327, 0.5021, 0.014], ["C", 0.9995, 0.8377, 0.0144], ["C", 0.0022, 0.3398, 0.0138], ["Si", 0.1672, 0.6682, 0.0579], ["Si", 0.3335, 0.001, 0.0573], ["Si", 0.1672, 0.1677, 0.0574], ["Si", 0.3336, 0.5002, 0.0576], ["Si", 0.5002, 0.8349, 0.0575], ["Si", 0.5002, 0.3341, 0.057], ["Si", 0.6663, 0.6663, 0.0574], ["Si", 0.834, 0.0007, 0.0579], ["Si", 0.6668, 0.1671, 0.0575], ["Si", 0.8328, 0.4998, 0.0576], ["Si", 0.9998, 0.8342, 0.0577], ["Si", 0.0005, 0.3345, 0.0575], ["C", 0.1667, 0.5, 0.0721], ["C", 0.3333, 0.8333, 0.0721], ["C", 0.1667, 1.0, 0.0721], ["C", 0.3333, 0.3333, 0.0721], ["C", 0.5, 0.6667, 0.0721], ["C", 0.5, 0.1667, 0.0721], ["C", 0.6667, 0.5, 0.0721], ["C", 0.8333, 0.8333, 0.0721], ["C", 0.6667, 1.0, 0.0721], ["C", 0.8333, 0.3333, 0.0721], ["C", 0.0, 0.6667, 0.0721], ["C", 0.0, 0.1667, 0.0721], ["Si", 0.1667, 0.5, 0.1155], ["Si", 0.3333, 0.8333, 0.1155], ["Si", 0.1667, 1.0, 0.1155], ["Si", 0.3333, 0.3333, 0.1155], ["Si", 0.5, 0.6667, 0.1155], ["Si", 0.5, 0.1667, 0.1155], ["Si", 0.6667, 0.5, 0.1155], ["Si", 0.8333, 0.8333, 0.1155], ["Si", 0.6667, 1.0, 0.1155], ["Si", 0.8333, 0.3333, 0.1155], ["Si", 0.0, 0.6667, 0.1155], ["Si", 0.0, 0.1667, 0.1155], ["C", 0.1667, 0.6667, 0.13], ["C", 0.3333, 0.0, 0.13], ["C", 0.1667, 0.1667, 0.13], ["C", 0.3333, 0.5, 0.13], ["C", 0.5, 0.8333, 0.13], ["C", 0.5, 0.3333, 0.13], ["C", 0.6667, 0.6667, 0.13], ["C", 0.8333, 0.0, 0.13], ["C", 0.6667, 0.1667, 0.13], ["C", 0.8333, 0.5, 0.13], ["C", 0.0, 0.8333, 0.13], ["C", 0.0, 0.3333, 0.13], ["Si", 0.1667, 0.6667, 0.1733], ["Si", 0.3333, 0.0, 0.1733], ["Si", 0.1667, 0.1667, 0.1733], ["Si", 0.3333, 0.5, 0.1733], ["Si", 0.5, 0.8333, 0.1733], ["Si", 0.5, 0.3333, 0.1733], ["Si", 0.6667, 0.6667, 0.1733], ["Si", 0.8333, 0.0, 0.1733], ["Si", 0.6667, 0.1667, 0.1733], ["Si", 0.8333, 0.5, 0.1733], ["Si", 0.0, 0.8333, 0.1733], ["Si", 0.0, 0.3333, 0.1733], ["C", 1.0, 0.5, 0.1876], ["C", 0.1667, 0.8333, 0.1876], ["C", 0.0, 0.0, 0.1876], ["C", 0.1667, 0.3333, 0.1876], ["C", 0.3333, 0.6667, 0.1876], ["C", 0.3333, 0.1667, 0.1876], ["C", 0.5, 0.5, 0.1876], ["C", 0.6667, 0.8333, 0.1876], ["C", 0.5, 1.0, 0.1876], ["C", 0.6667, 0.3333, 0.1876], ["C", 0.8333, 0.6667, 0.1876], ["C", 0.8333, 0.1667, 0.1876], ["Si", 1.0, 0.5, 0.231], ["Si", 0.1667, 0.8333, 0.231], ["Si", 0.0, 0.0, 0.231], ["Si", 0.1667, 0.3333, 0.231], ["Si", 0.3333, 0.6667, 0.231], ["Si", 0.3333, 0.1667, 0.231], ["Si", 0.5, 0.5, 0.231], ["Si", 0.6667, 0.8333, 0.231], ["Si", 0.5, 1.0, 0.231], ["Si", 0.6667, 0.3333, 0.231], ["Si", 0.8333, 0.6667, 0.231], ["Si", 0.8333, 0.1667, 0.231], ["C", 0.1667, 0.6667, 0.2455], ["C", 0.3333, 0.0, 0.2455], ["C", 0.1667, 0.1667, 0.2455], ["C", 0.3333, 0.5, 0.2455], ["C", 0.5, 0.8333, 0.2455], ["C", 0.5, 0.3333, 0.2455], ["C", 0.6667, 0.6667, 0.2455], ["C", 0.8333, 0.0, 0.2455], ["C", 0.6667, 0.1667, 0.2455], ["C", 0.8333, 0.5, 0.2455], ["C", 0.0, 0.8333, 0.2455], ["C", 0.0, 0.3333, 0.2455], ["H", 0.1667, 0.6667, 0.27], ["H", 0.3333, 0.0, 0.27], ["H", 0.1667, 0.1667, 0.27], ["H", 0.3333, 0.5, 0.27], ["H", 0.5, 0.8333, 0.27], ["H", 0.5, 0.3333, 0.27], ["H", 0.6667, 0.6667, 0.27], ["H", 0.8333, 0.0, 0.27], ["H", 0.6667, 0.1667, 0.27], ["H", 0.8333, 0.5, 0.27], ["H", 0.0, 0.8333, 0.27], ["H", 0.0, 0.3333, 0.27], ["Hf", 0.96, 0.6338, 0.695], ["O", 0.829, 0.6634, 0.664], ["O", 0.4569, 0.1794, 0.8558], ["O", 0.1499, 0.8025, 0.6703], ["O", 0.1634, 0.1587, 0.9161], ["Hf", 0.3756, 0.1448, 0.8111], ["O", 0.1709, 0.6807, 0.9085], ["O", 0.1525, 0.8465, 0.9619], ["O", 0.3405, 0.5331, 0.9121], ["Ti", 0.6611, 0.6683, 0.6891], ["O", 0.8417, 0.2794, 0.8407], ["O", 0.317, 0.4824, 0.8207], ["O", 0.4113, 0.1903, 0.7657], ["O", 0.4978, 0.8505, 0.9115], ["Ti", 0.9885, 0.9774, 0.8138], ["O", 0.5566, 0.5826, 0.8502], ["O", 0.1354, 0.1531, 0.7388], ["O", 0.8872, 0.5393, 0.9081], ["O", 0.6189, 0.2195, 0.8091], ["O", 0.5762, 0.6971, 0.7208], ["O", 0.4943, 0.3717, 0.8182], ["O", 0.0865, 0.3699, 0.7326], ["O", 0.6276, 0.3176, 0.6664], ["Ti", 0.1099, 0.7652, 0.8177], ["O", 0.4883, 0.8966, 0.7301], ["O", 0.8448, 0.1677, 0.9633], ["O", 0.8631, 0.8546, 0.8426], ["O", 0.0039, 0.4995, 0.6653], ["Ti", 0.953, 0.1705, 0.7527], ["Hf", 0.3439, 0.8489, 0.8885], ["Ti", 0.4666, 0.0492, 0.7477], ["Ti", 0.1773, 0.0043, 0.9333], ["O", 0.5062, 0.0315, 0.9617], ["Hf", 0.9402, 0.4541, 0.8709], ["O", 0.6622, 0.319, 0.9613], ["Ti", 0.6396, 0.1858, 0.8556], ["O", 0.485, 0.5046, 0.9603], ["O", 0.3135, 0.1556, 0.6645], ["Hf", 0.1588, 0.1698, 0.693], ["O", 0.4115, 0.9723, 0.7903], ["Hf", 0.9704, 0.1597, 0.9311], ["O", 0.4748, 0.9996, 0.668], ["Hf", 0.4388, 0.6894, 0.7503], ["O", 0.6684, 0.6903, 0.9058], ["O", 0.2577, 0.6596, 0.7289], ["Hf", 0.8452, 0.8392, 0.887], ["O", 0.7867, 0.6372, 0.7182], ["Hf", 0.3558, 0.3468, 0.9249], ["O", 0.7789, 0.1665, 0.7658], ["Ti", 0.3303, 0.5247, 0.8624], ["Ti", 0.5354, 0.3904, 0.8626], ["O", 0.1274, 0.4348, 0.8569], ["O", 0.0271, 0.1424, 0.8369], ["O", 0.9178, 0.137, 0.7118], ["O", 0.8515, 0.0115, 0.9019], ["Hf", 0.8394, 0.641, 0.7637], ["Ti", 0.3529, 0.8428, 0.6961], ["O", 0.0186, 0.5368, 0.9631], ["Ti", 0.5158, 0.5527, 0.809], ["O", 0.491, 0.7476, 0.7951], ["O", 0.3878, 0.715, 0.8583], ["Hf", 0.1637, 0.5206, 0.9343], ["Ti", 0.5494, 0.1797, 0.9318], ["O", 0.5926, 0.2025, 0.7249], ["O", 0.3368, 0.665, 0.9632], ["O", 0.8349, 0.2049, 0.6649], ["O", 0.7149, 0.4025, 0.8631], ["O", 0.3328, 0.1748, 0.9605], ["O", 0.6468, 0.1667, 0.8991], ["Ti", 0.3124, 0.2869, 0.7558], ["O", 0.0343, 0.6969, 0.7377], ["O", 0.3854, 0.4836, 0.7628], ["O", 0.0083, 0.3515, 0.9109], ["O", 0.0247, 0.3476, 0.789], ["O", 0.1688, 0.9852, 0.8199], ["O", 0.9098, 0.4413, 0.7167], ["O", 0.517, 0.3242, 0.9109], ["O", 0.3793, 0.2874, 0.7125], ["O", 0.281, 0.8597, 0.8438], ["Ti", 0.8002, 0.2893, 0.7962], ["O", 0.3326, 0.0006, 0.7161], ["Ti", 0.433, 0.852, 0.8207], ["O", 0.3443, 0.7077, 0.6677], ["O", 0.1666, 0.3452, 0.9608], ["Ti", 0.1245, 0.3159, 0.8199], ["O", 0.9225, 0.0208, 0.7787], ["O", 0.52, 0.5191, 0.6663], ["O", 0.8633, 0.4741, 0.7779], ["O", 0.6716, 0.8384, 0.9643], ["Hf", 0.5345, 0.7133, 0.9331], ["Ti", 0.9769, 0.673, 0.9351], ["O", 0.6819, 0.822, 0.6658], ["O", 0.6668, 0.6272, 0.7826], ["O", 0.8451, 0.6658, 0.9626], ["Ti", 0.9636, 0.3246, 0.6949], ["O", 0.9703, 0.7853, 0.7936], ["O", 0.1736, 0.6747, 0.7922], ["O", 0.0032, 0.6277, 0.846], ["O", 0.3499, 0.3611, 0.8769], ["O", 0.1402, 0.3226, 0.6683], ["O", 0.2298, 0.2345, 0.796], ["Hf", 0.0726, 0.5337, 0.7547], ["O", 0.0175, 0.8471, 0.9113], ["Ti", 0.4809, 0.2032, 0.6937], ["O", 0.332, 0.0128, 0.9128], ["O", 0.5682, 0.9894, 0.8451], ["O", 0.0131, 0.0193, 0.962], ["O", 0.0182, 0.0061, 0.667]]}, "structure_after_r2scan": {"lattice_angstrom": [[9.228, 5.328, 0.0], [-9.228, 5.328, 0.0], [0.0, 0.0, 43.596]], "sites_fractional": [["Si", 0.0006, 0.4954, 0.6273], ["Si", 0.1624, 0.8239, 0.631], ["Si", 0.0009, 0.9957, 0.629], ["Si", 0.1627, 0.3301, 0.6291], ["Si", 0.3351, 0.6691, 0.6299], ["Si", 0.3296, 0.1611, 0.6268], ["Si", 0.5023, 0.4994, 0.6289], ["Si", 0.6703, 0.8301, 0.629], ["Si", 0.4973, 0.9965, 0.6299], ["Si", 0.6597, 0.327, 0.6294], ["Si", 0.8326, 0.6628, 0.6262], ["Si", 0.8326, 0.1674, 0.6292], ["C", 0.1673, 0.664, 0.6143], ["C", 0.3294, 0.993, 0.615], ["C", 0.165, 0.1653, 0.614], ["C", 0.3325, 0.4989, 0.6165], ["C", 0.5029, 0.8331, 0.6153], ["C", 0.4969, 0.3306, 0.6141], ["C", 0.6665, 0.664, 0.613], ["C", 0.8346, 0.9997, 0.6154], ["C", 0.6635, 0.1629, 0.6151], ["C", 0.8304, 0.4934, 0.6144], ["C", 0.0008, 0.83, 0.6143], ["C", 0.9997, 0.3302, 0.6135], ["Si", 0.1671, 0.6667, 0.5711], ["Si", 0.3322, 0.9978, 0.5713], ["Si", 0.1661, 0.1668, 0.5708], ["Si", 0.3329, 0.4998, 0.5717], ["Si", 0.5007, 0.8336, 0.5715], ["Si", 0.4997, 0.3332, 0.5709], ["Si", 0.6664, 0.6662, 0.5704], ["Si", 0.8335, 0.0, 0.5715], ["Si", 0.6658, 0.1657, 0.5714], ["Si", 0.8322, 0.498, 0.5709], ["Si", 0.0009, 0.8331, 0.571], ["Si", 0.0001, 0.3326, 0.5707], ["C", 0.1667, 0.5, 0.5565], ["C", 0.3333, 0.8333, 0.5565], ["C", 0.1667, 1.0, 0.5565], ["C", 0.3333, 0.3333, 0.5565], ["C", 0.5, 0.6667, 0.5565], ["C", 0.5, 0.1667, 0.5565], ["C", 0.6667, 0.5, 0.5565], ["C", 0.8333, 0.8333, 0.5565], ["C", 0.6667, 1.0, 0.5565], ["C", 0.8333, 0.3333, 0.5565], ["C", 0.0, 0.6667, 0.5565], ["C", 0.0, 0.1667, 0.5565], ["Si", 0.1667, 0.5, 0.5131], ["Si", 0.3333, 0.8333, 0.5131], ["Si", 0.1667, 1.0, 0.5131], ["Si", 0.3333, 0.3333, 0.5131], ["Si", 0.5, 0.6667, 0.5131], ["Si", 0.5, 0.1667, 0.5131], ["Si", 0.6667, 0.5, 0.5131], ["Si", 0.8333, 0.8333, 0.5131], ["Si", 0.6667, 1.0, 0.5131], ["Si", 0.8333, 0.3333, 0.5131], ["Si", 0.0, 0.6667, 0.5131], ["Si", 0.0, 0.1667, 0.5131], ["C", 0.1667, 0.6667, 0.4986], ["C", 0.3333, 0.0, 0.4986], ["C", 0.1667, 0.1667, 0.4986], ["C", 0.3333, 0.5, 0.4986], ["C", 0.5, 0.8333, 0.4986], ["C", 0.5, 0.3333, 0.4986], ["C", 0.6667, 0.6667, 0.4986], ["C", 0.8333, 0.0, 0.4986], ["C", 0.6667, 0.1667, 0.4986], ["C", 0.8333, 0.5, 0.4986], ["C", 0.0, 0.8333, 0.4986], ["C", 0.0, 0.3333, 0.4986], ["Si", 0.1667, 0.6667, 0.4553], ["Si", 0.3333, 0.0, 0.4553], ["Si", 0.1667, 0.1667, 0.4553], ["Si", 0.3333, 0.5, 0.4553], ["Si", 0.5, 0.8333, 0.4553], ["Si", 0.5, 0.3333, 0.4553], ["Si", 0.6667, 0.6667, 0.4553], ["Si", 0.8333, 0.0, 0.4553], ["Si", 0.6667, 0.1667, 0.4553], ["Si", 0.8333, 0.5, 0.4553], ["Si", 0.0, 0.8333, 0.4553], ["Si", 0.0, 0.3333, 0.4553], ["C", 1.0, 0.5, 0.441], ["C", 0.1667, 0.8333, 0.441], ["C", 0.0, 0.0, 0.441], ["C", 0.1667, 0.3333, 0.441], ["C", 0.3333, 0.6667, 0.441], ["C", 0.3333, 0.1667, 0.441], ["C", 0.5, 0.5, 0.441], ["C", 0.6667, 0.8333, 0.441], ["C", 0.5, 1.0, 0.441], ["C", 0.6667, 0.3333, 0.441], ["C", 0.8333, 0.6667, 0.441], ["C", 0.8333, 0.1667, 0.441], ["Si", 1.0, 0.5, 0.3976], ["Si", 0.1667, 0.8333, 0.3976], ["Si", 0.0, 0.0, 0.3976], ["Si", 0.1667, 0.3333, 0.3976], ["Si", 0.3333, 0.6667, 0.3976], ["Si", 0.3333, 0.1667, 0.3976], ["Si", 0.5, 0.5, 0.3976], ["Si", 0.6667, 0.8333, 0.3976], ["Si", 0.5, 1.0, 0.3976], ["Si", 0.6667, 0.3333, 0.3976], ["Si", 0.8333, 0.6667, 0.3976], ["Si", 0.8333, 0.1667, 0.3976], ["C", 0.1667, 0.6667, 0.3831], ["C", 0.3333, 0.0, 0.3831], ["C", 0.1667, 0.1667, 0.3831], ["C", 0.3333, 0.5, 0.3831], ["C", 0.5, 0.8333, 0.3831], ["C", 0.5, 0.3333, 0.3831], ["C", 0.6667, 0.6667, 0.3831], ["C", 0.8333, 0.0, 0.3831], ["C", 0.6667, 0.1667, 0.3831], ["C", 0.8333, 0.5, 0.3831], ["C", 0.0, 0.8333, 0.3831], ["C", 0.0, 0.3333, 0.3831], ["H", 0.1667, 0.6667, 0.3586], ["H", 0.3333, 0.0, 0.3586], ["H", 0.1667, 0.1667, 0.3586], ["H", 0.3333, 0.5, 0.3586], ["H", 0.5, 0.8333, 0.3586], ["H", 0.5, 0.3333, 0.3586], ["H", 0.6667, 0.6667, 0.3586], ["H", 0.8333, 0.0, 0.3586], ["H", 0.6667, 0.1667, 0.3586], ["H", 0.8333, 0.5, 0.3586], ["H", 0.0, 0.8333, 0.3586], ["H", 0.0, 0.3333, 0.3586], ["Si", 0.0022, 0.5056, 0.0012], ["Si", 0.1653, 0.836, 0.9999], ["Si", 0.9998, 0.0019, 0.9996], ["Si", 0.1672, 0.3347, 0.0003], ["Si", 0.3358, 0.6695, 0.0008], ["Si", 0.3326, 0.1672, 0.9992], ["Si", 0.4995, 0.5006, 0.9985], ["Si", 0.6685, 0.836, 0.0004], ["Si", 0.5035, 0.0077, 0.9983], ["Si", 0.6723, 0.3345, 0.0001], ["Si", 0.8333, 0.6675, 0.0007], ["Si", 0.8339, 0.1667, 0.9999], ["C", 0.1694, 0.6713, 0.0145], ["C", 0.3336, 0.0017, 0.0133], ["C", 0.1676, 0.1686, 0.0141], ["C", 0.3343, 0.5009, 0.0143], ["C", 0.5013, 0.8383, 0.0136], ["C", 0.5018, 0.3344, 0.0127], ["C", 0.6657, 0.6664, 0.0138], ["C", 0.8346, 0.0013, 0.0146], ["C", 0.669, 0.1681, 0.0147], ["C", 0.8348, 0.502, 0.0149], ["C", 0.9995, 0.8354, 0.0144], ["C", 0.001, 0.3363, 0.0139], ["Si", 0.1673, 0.6678, 0.0578], ["Si", 0.3334, 0.0001, 0.0572], ["Si", 0.1669, 0.167, 0.0575], ["Si", 0.3336, 0.4998, 0.0576], ["Si", 0.5002, 0.8348, 0.0573], ["Si", 0.5001, 0.3335, 0.057], ["Si", 0.6662, 0.6661, 0.0574], ["Si", 0.8335, 0.0, 0.0577], ["Si", 0.6669, 0.1664, 0.0577], ["Si", 0.8334, 0.5, 0.058], ["Si", 0.9998, 0.8339, 0.0577], ["Si", 1.0, 0.3337, 0.0576], ["C", 0.1667, 0.5, 0.0721], ["C", 0.3333, 0.8333, 0.0721], ["C", 0.1667, 1.0, 0.0721], ["C", 0.3333, 0.3333, 0.0721], ["C", 0.5, 0.6667, 0.0721], ["C", 0.5, 0.1667, 0.0721], ["C", 0.6667, 0.5, 0.0721], ["C", 0.8333, 0.8333, 0.0721], ["C", 0.6667, 1.0, 0.0721], ["C", 0.8333, 0.3333, 0.0721], ["C", 0.0, 0.6667, 0.0721], ["C", 0.0, 0.1667, 0.0721], ["Si", 0.1667, 0.5, 0.1155], ["Si", 0.3333, 0.8333, 0.1155], ["Si", 0.1667, 1.0, 0.1155], ["Si", 0.3333, 0.3333, 0.1155], ["Si", 0.5, 0.6667, 0.1155], ["Si", 0.5, 0.1667, 0.1155], ["Si", 0.6667, 0.5, 0.1155], ["Si", 0.8333, 0.8333, 0.1155], ["Si", 0.6667, 1.0, 0.1155], ["Si", 0.8333, 0.3333, 0.1155], ["Si", 0.0, 0.6667, 0.1155], ["Si", 0.0, 0.1667, 0.1155], ["C", 0.1667, 0.6667, 0.13], ["C", 0.3333, 0.0, 0.13], ["C", 0.1667, 0.1667, 0.13], ["C", 0.3333, 0.5, 0.13], ["C", 0.5, 0.8333, 0.13], ["C", 0.5, 0.3333, 0.13], ["C", 0.6667, 0.6667, 0.13], ["C", 0.8333, 0.0, 0.13], ["C", 0.6667, 0.1667, 0.13], ["C", 0.8333, 0.5, 0.13], ["C", 0.0, 0.8333, 0.13], ["C", 0.0, 0.3333, 0.13], ["Si", 0.1667, 0.6667, 0.1733], ["Si", 0.3333, 0.0, 0.1733], ["Si", 0.1667, 0.1667, 0.1733], ["Si", 0.3333, 0.5, 0.1733], ["Si", 0.5, 0.8333, 0.1733], ["Si", 0.5, 0.3333, 0.1733], ["Si", 0.6667, 0.6667, 0.1733], ["Si", 0.8333, 0.0, 0.1733], ["Si", 0.6667, 0.1667, 0.1733], ["Si", 0.8333, 0.5, 0.1733], ["Si", 0.0, 0.8333, 0.1733], ["Si", 0.0, 0.3333, 0.1733], ["C", 1.0, 0.5, 0.1876], ["C", 0.1667, 0.8333, 0.1876], ["C", 0.0, 0.0, 0.1876], ["C", 0.1667, 0.3333, 0.1876], ["C", 0.3333, 0.6667, 0.1876], ["C", 0.3333, 0.1667, 0.1876], ["C", 0.5, 0.5, 0.1876], ["C", 0.6667, 0.8333, 0.1876], ["C", 0.5, 1.0, 0.1876], ["C", 0.6667, 0.3333, 0.1876], ["C", 0.8333, 0.6667, 0.1876], ["C", 0.8333, 0.1667, 0.1876], ["Si", 1.0, 0.5, 0.231], ["Si", 0.1667, 0.8333, 0.231], ["Si", 0.0, 0.0, 0.231], ["Si", 0.1667, 0.3333, 0.231], ["Si", 0.3333, 0.6667, 0.231], ["Si", 0.3333, 0.1667, 0.231], ["Si", 0.5, 0.5, 0.231], ["Si", 0.6667, 0.8333, 0.231], ["Si", 0.5, 1.0, 0.231], ["Si", 0.6667, 0.3333, 0.231], ["Si", 0.8333, 0.6667, 0.231], ["Si", 0.8333, 0.1667, 0.231], ["C", 0.1667, 0.6667, 0.2455], ["C", 0.3333, 0.0, 0.2455], ["C", 0.1667, 0.1667, 0.2455], ["C", 0.3333, 0.5, 0.2455], ["C", 0.5, 0.8333, 0.2455], ["C", 0.5, 0.3333, 0.2455], ["C", 0.6667, 0.6667, 0.2455], ["C", 0.8333, 0.0, 0.2455], ["C", 0.6667, 0.1667, 0.2455], ["C", 0.8333, 0.5, 0.2455], ["C", 0.0, 0.8333, 0.2455], ["C", 0.0, 0.3333, 0.2455], ["H", 0.1667, 0.6667, 0.27], ["H", 0.3333, 0.0, 0.27], ["H", 0.1667, 0.1667, 0.27], ["H", 0.3333, 0.5, 0.27], ["H", 0.5, 0.8333, 0.27], ["H", 0.5, 0.3333, 0.27], ["H", 0.6667, 0.6667, 0.27], ["H", 0.8333, 0.0, 0.27], ["H", 0.6667, 0.1667, 0.27], ["H", 0.8333, 0.5, 0.27], ["H", 0.0, 0.8333, 0.27], ["H", 0.0, 0.3333, 0.27], ["Hf", 0.9677, 0.6259, 0.694], ["O", 0.8336, 0.6587, 0.6637], ["O", 0.491, 0.1565, 0.8589], ["O", 0.1505, 0.7953, 0.6693], ["O", 0.1658, 0.1555, 0.9163], ["Hf", 0.4097, 0.0945, 0.8148], ["O", 0.1504, 0.6476, 0.9069], ["O", 0.1506, 0.8376, 0.9618], ["O", 0.3393, 0.5168, 0.9126], ["Ti", 0.6693, 0.6611, 0.6884], ["O", 0.8794, 0.2863, 0.8415], ["O", 0.3117, 0.439, 0.8229], ["O", 0.3951, 0.1486, 0.7698], ["O", 0.474, 0.838, 0.9106], ["Ti", 0.0011, 0.9687, 0.8133], ["O", 0.5626, 0.5527, 0.8468], ["O", 0.1398, 0.1033, 0.7366], ["O", 0.8744, 0.5288, 0.909], ["O", 0.6461, 0.2048, 0.8112], ["O", 0.5891, 0.6848, 0.7222], ["O", 0.4764, 0.3198, 0.8191], ["O", 0.1059, 0.3564, 0.7341], ["O", 0.6295, 0.3094, 0.6669], ["Ti", 0.131, 0.764, 0.8165], ["O", 0.4964, 0.8807, 0.7285], ["O", 0.8397, 0.1616, 0.9626], ["O", 0.8804, 0.8464, 0.8432], ["O", 0.0047, 0.4918, 0.6648], ["Ti", 0.989, 0.1498, 0.7551], ["Hf", 0.3172, 0.8181, 0.8858], ["Ti", 0.4717, 0.0303, 0.7473], ["Ti", 0.1714, 0.992, 0.9328], ["O", 0.5143, 0.0373, 0.9609], ["Hf", 0.957, 0.4599, 0.8741], ["O", 0.6905, 0.3314, 0.9628], ["Ti", 0.6797, 0.1718, 0.8563], ["O", 0.487, 0.4982, 0.9603], ["O", 0.3197, 0.1519, 0.6645], ["Hf", 0.1601, 0.1561, 0.6925], ["O", 0.4555, 0.9532, 0.7889], ["Hf", 0.9693, 0.1493, 0.9312], ["O", 0.479, 0.9948, 0.6681], ["Hf", 0.4451, 0.6634, 0.7506], ["O", 0.6516, 0.6838, 0.9032], ["O", 0.2701, 0.6433, 0.7288], ["Hf", 0.8396, 0.826, 0.8868], ["O", 0.796, 0.6279, 0.7177], ["Hf", 0.3666, 0.3319, 0.9268], ["O", 0.8217, 0.1685, 0.7669], ["Ti", 0.3493, 0.5084, 0.8629], ["Ti", 0.5464, 0.3622, 0.8609], ["O", 0.1467, 0.4337, 0.8608], ["O", 0.0355, 0.1315, 0.8367], ["O", 0.9464, 0.1288, 0.7121], ["O", 0.8533, 0.0015, 0.9016], ["Hf", 0.854, 0.637, 0.7628], ["Ti", 0.3622, 0.8308, 0.6963], ["O", 0.0176, 0.5285, 0.9632], ["Ti", 0.5115, 0.5076, 0.8064], ["O", 0.5045, 0.7152, 0.7955], ["O", 0.3977, 0.7009, 0.8567], ["Hf", 0.1644, 0.5054, 0.9354], ["Ti", 0.6048, 0.1934, 0.9333], ["O", 0.5959, 0.1887, 0.7263], ["O", 0.3348, 0.659, 0.963], ["O", 0.8419, 0.1938, 0.6661], ["O", 0.7344, 0.399, 0.8612], ["O", 0.3233, 0.1627, 0.961], ["O", 0.7011, 0.1789, 0.8995], ["Ti", 0.3068, 0.2516, 0.7568], ["O", 0.0466, 0.6885, 0.7364], ["O", 0.3989, 0.459, 0.7641], ["O", 0.0069, 0.3423, 0.9114], ["O", 0.0415, 0.3797, 0.7927], ["O", 0.1889, 0.9845, 0.8173], ["O", 0.9292, 0.4317, 0.7167], ["O", 0.5211, 0.2888, 0.914], ["O", 0.3837, 0.2704, 0.7143], ["O", 0.327, 0.8787, 0.8395], ["Ti", 0.8265, 0.2917, 0.7949], ["O", 0.3375, 0.9838, 0.7162], ["Ti", 0.4747, 0.8361, 0.8219], ["O", 0.3487, 0.698, 0.6673], ["O", 0.1637, 0.3359, 0.9616], ["Ti", 0.1087, 0.3137, 0.8241], ["O", 0.9136, 0.9776, 0.7779], ["O", 0.5239, 0.5131, 0.6664], ["O", 0.8673, 0.4644, 0.7748], ["O", 0.6644, 0.8312, 0.9633], ["Hf", 0.5253, 0.7082, 0.9323], ["Ti", 0.9692, 0.6599, 0.9365], ["O", 0.6835, 0.8146, 0.6661], ["O", 0.6728, 0.5814, 0.7841], ["O", 0.8388, 0.6577, 0.9632], ["Ti", 0.9758, 0.3082, 0.6956], ["O", 0.982, 0.7698, 0.7953], ["O", 0.1863, 0.6755, 0.7901], ["O", 0.0496, 0.6415, 0.8494], ["O", 0.3786, 0.3537, 0.8795], ["O", 0.1453, 0.3166, 0.6681], ["O", 0.1617, 0.2209, 0.7854], ["Hf", 0.0825, 0.5217, 0.7535], ["O", 0.001, 0.831, 0.9129], ["Ti", 0.4843, 0.1896, 0.6939], ["O", 0.2908, 0.9716, 0.9073], ["O", 0.6193, 0.9808, 0.8434], ["O", 0.0071, 0.0122, 0.962], ["O", 0.0215, 0.9985, 0.6661]]}, "definitions": "The barrier for holes is the channel's valence edge less the insulator's, and that for electrons is the insulator's conduction edge less the channel's. By our own rule, the glass's valence edge passes over one filled level for every 20 anions, which in oxides usually puts it 0.2 to 0.7 eV under the highest, and with nitrogen can put it further. Its conduction edge passes over up to as many empty levels that are spread over fewer than ten atoms.", "run_times": ["r²SCAN and HSE06 on the channel's crystal (8 atoms): 8 s on 16 vCPUs (Intel Xeon).", "melt, quench and vibrations of the glass with PET-MAD, 6 runs (105 atoms): 894 to 1,101 s each on 4 vCPUs (Intel Xeon).", "r²SCAN relaxation of the glass in the DFT code, 6 runs (105 atoms): 194 to 494 s each on 16 vCPUs (AMD EPYC).", "levels of the glass in the DFT code, once with HSE06 and twice with dielectric-dependent PBE0, 6 runs (105 atoms): 345 to 821 s each on 16 vCPUs (AMD EPYC, Intel Xeon).", "melt and quench of the insulator on the channel with PET-MAD, 10 runs (276 atoms): 770 to 1,872 s each on 16 vCPUs (AMD EPYC, Intel Xeon).", "r²SCAN relaxation of the stack in the DFT code, 10 runs (372 atoms): 232 to 627 s each on 16 vCPUs (AMD EPYC, Intel Xeon)."]}